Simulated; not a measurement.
{"material": "amorphous SiO₂/largely crystalline HfO₂ with an oxide layer of 75% Al and 25% Hg", "family": "dipole layers between amorphous silica and largely crystalline hafnia", "design": {"dopant": "Al", "codopant": "Hg", "share": 25}, "added_cations_1e14_per_cm2": {"Al": 5.44, "Hg": 1.81}, "method": "Learned potentials made this structure. NEP89 quenched the two films, and PET-MAD relaxed them, and then, with every mass set to 25 u, melted the middle of the stack at 5000 K, held it at 3200 K for 4.5 ps, cooled it to 1400 K in 9 ps and then to 100 K, and relaxed it. r²SCAN at 500 eV (PAW, Γ point, dipole correction) then relaxed it for up to 12 steps, towards 0.12 eV/Å. Atoms tagged 0 stayed where the potentials put them, and those tagged 2 moved as one body. The undoped stacks' and crystalline oxides' values were calculated beforehand in the DFT code, with the same PAW files. A threshold shift is the vacuum step of a blank, which is the same stack with a layer of HfO₂, less this stack's.", "check_against_measurements": "This method missed its check: for six elements, differences between mean shifts were 0.32 V off, where 0.25 was allowed and predicting no change gives 0.44. That supports a large change's direction, and not its size. The other quantities are unchecked. Measured with Al alone, in other stacks: +40 mV for each 10¹⁴/cm² (Suarez-Segovia et al., IEEE Electron Device Letters), and +0.12 V for 0.56 nm of its oxide (Zheng et al., IEEE Transactions on Electron Devices, 2022). No measured shift was compared for Hg.", "limits": "There is no silicon channel, gate metal or fixed charge, and the layer was put at the interface by hand. The potentials have no explicit long-range electrostatics. PET-MAD's energies favour large dipoles more than r²SCAN's do, so it probably exaggerates differences between layers. The slab's free faces can set its gap. The melt's height is fixed by an assumed volume for each oxide, which the added thickness mostly repeats.", "note": "This is one small glass. Its step scatters from glass to glass by 0.6 to 1.2 V, depending on the layer, so only the mean of many is a prediction. A state's shares are as the DFT code divides it among the atoms, and another division would give other shares.", "zero_of_the_shifts": "The blank only adds HfO₂ to HfO₂, which should shift nothing, yet its vacuum step lies 0.26 ± 0.05 V from that of the stack with no layer, for an unknown cause. So the zero of these shifts is unsure by about that much, and those from the blank were mostly more negative than the measured ones.", "threshold_shift_of_all_cells_V": {"mean": -0.363, "standard_error": 0.088, "cells": 101, "mean_from_the_stack_with_no_layer": -0.082}, "r2SCAN": {"vacuum_step_hafnia_less_silica_eV": -1.792, "slab_gap_eV": 1.535, "highest_filled_state_shares": {"O": 0.94, "Si": 0.04, "Hf": 0.0, "Al": 0.01, "Hg": 0.0}, "lowest_empty_state_shares": {"O": 0.94, "Si": 0.01, "Hf": 0.03, "Al": 0.02, "Hg": 0.0}, "threshold_shift_V": 0.908, "largest_force_left_eV_per_angstrom": 1.996, "dopants": {"Al": {"effective_coordination_number": 4.01, "oxygen_bond_angstrom": 1.778, "share_of_its_oxygens_on_Si": 0.29, "share_of_its_oxygens_on_Hf": 0.62}, "Hg": {"effective_coordination_number": 1.11, "oxygen_bond_angstrom": 2.128, "share_of_its_oxygens_on_Si": 0.0, "share_of_its_oxygens_on_Hf": 1.0}}, "Si_O_Si_bridges": 45, "oxygens_on_one_Si": 6, "O_O_bonds": 0}, "structure_from_the_learned_potentials": {"cell_angstrom": [10.5, 10.5, 29.0], "elements": "O Si O O O O Si O O O Si O O Si O O Si Si Si O O Si O O O Si Si O Si O O O Si O O Si Si O O Si O Si O Si O O O O Si Si O O Si O O Si O O Si O O O O O O O Si O O O Si O O O Hf O O O O O Hf O O Hf O O Hf O O O Hf O O O Hf O O O Hf O Hf O O O O O O O O O O O Hf O O Hf Hf Hf O O Hf O O Hf Hf Hf Hf Hf Hf Hf O O O Hf Hf Hf O O O O O O Hf O O O O O O O O O Al Hg Hg O O Al Al O Al Al Al", "tags": "0100100010110011011101001011001101001001100010000001001000010111011011111122122211121122122121122121112221121222221121222221212221111111211112121111111111111111111", "positions_angstrom": [[7.891, 5.193, 6.611], [9.456, 1.783, 10.527], [6.822, 0.282, 8.34], [1.609, 0.13, 8.291], [1.852, 1.535, 10.56], [0.536, 1.276, 6.17], [8.693, 3.921, 7.275], [8.406, 7.182, 8.312], [3.211, 9.435, 11.591], [0.491, 7.145, 8.204], [10.206, 4.599, 9.819], [7.896, 1.864, 10.132], [2.058, 3.404, 5.661], [9.74, 7.282, 9.251], [9.787, 6.078, 10.345], [6.905, 8.826, 10.292], [4.563, 2.6, 8.549], [2.286, 8.165, 11.435], [1.714, 3.828, 13.737], [5.003, 5.109, 12.614], [5.439, 8.671, 8.044], [9.939, 9.384, 11.622], [3.94, 5.146, 5.522], [1.858, 6.798, 5.931], [1.275, 4.983, 9.301], [4.308, 0.776, 6.221], [4.21, 6.068, 11.7], [0.913, 8.774, 11.936], [6.03, 9.64, 9.194], [7.02, 7.79, 6.138], [5.672, 9.621, 12.446], [4.035, 1.306, 12.16], [7.302, 1.797, 8.607], [9.663, 8.66, 10.141], [4.41, 7.724, 5.776], [0.564, 7.515, 6.608], [6.27, 8.257, 11.707], [9.622, 7.086, 5.98], [4.414, 2.258, 5.472], [3.083, 2.327, 11.308], [9.795, 0.538, 11.496], [1.221, 1.483, 9.093], [6.127, 2.892, 8.647], [3.434, 6.524, 6.258], [2.825, 6.921, 12.44], [3.928, 3.719, 7.595], [5.436, 10.142, 5.863], [4.317, 1.161, 7.812], [8.194, 6.815, 6.732], [3.628, 3.622, 6.006], [8.135, 2.38, 7.323], [0.509, 7.099, 14.327], [0.884, 2.815, 6.59], [3.536, 6.479, 7.868], [10.121, 1.374, 9.116], [1.424, 10.497, 6.669], [8.848, 4.271, 8.836], [2.868, 0.084, 5.933], [5.616, 8.594, 6.427], [10.104, 3.294, 10.812], [0.703, 9.109, 6.35], [4.998, 7.383, 11.166], [2.492, 3.402, 12.329], [4.954, 10.485, 10.06], [10.112, 3.799, 6.502], [3.947, 2.772, 10.019], [2.595, 6.062, 9.254], [1.507, 2.741, 8.106], [3.604, 5.407, 10.335], [9.204, 9.074, 12.991], [4.502, 10.357, 11.614], [2.216, 7.502, 9.966], [3.33, 8.624, 19.516], [6.408, 8.743, 19.71], [10.105, 0.587, 21.999], [8.358, 9.971, 21.712], [10.141, 0.871, 19.888], [6.606, 9.649, 23.523], [8.356, 7.248, 21.52], [8.353, 1.998, 21.512], [6.857, 4.834, 18.323], [0.627, 1.178, 17.549], [7.138, 7.368, 12.652], [4.854, 8.502, 23.101], [6.445, 6.013, 20.014], [8.826, 5.766, 18.894], [1.354, 8.504, 23.104], [1.354, 4.725, 21.714], [2.994, 0.806, 19.64], [4.854, 9.972, 21.709], [8.354, 3.249, 23.098], [3.076, 3.368, 19.758], [8.355, 4.723, 21.712], [0.227, 4.351, 13.392], [8.09, 7.546, 19.27], [3.106, 1.956, 23.468], [3.109, 7.208, 23.477], [10.201, 4.809, 16.364], [6.605, 5.836, 22.003], [8.288, 0.823, 17.876], [10.008, 9.901, 17.7], [1.492, 9.108, 17.893], [4.852, 4.724, 21.713], [6.601, 7.208, 23.471], [6.604, 1.957, 23.466], [10.08, 8.274, 19.367], [10.27, 3.459, 19.357], [4.851, 7.249, 21.517], [1.082, 5.816, 18.486], [4.852, 1.998, 21.512], [10.101, 1.955, 23.471], [1.354, 9.973, 21.711], [3.104, 0.587, 21.997], [1.351, 7.251, 21.522], [10.076, 9.547, 15.827], [8.468, 2.22, 19.308], [8.356, 8.501, 23.103], [9.66, 5.439, 14.665], [3.103, 9.65, 23.524], [1.351, 2.0, 21.514], [4.853, 3.249, 23.098], [10.106, 9.648, 23.527], [10.102, 7.206, 23.48], [1.513, 7.619, 19.319], [10.104, 5.839, 22.006], [1.307, 2.146, 19.313], [1.353, 3.251, 23.1], [6.606, 0.586, 21.996], [3.103, 5.839, 22.005], [6.624, 10.159, 18.27], [4.929, 8.927, 17.389], [4.945, 3.991, 18.028], [6.665, 0.867, 19.909], [2.977, 4.819, 18.294], [4.923, 7.348, 19.244], [4.913, 2.403, 19.424], [6.604, 4.397, 23.526], [6.709, 3.346, 19.757], [2.96, 0.786, 16.344], [5.672, 6.742, 15.168], [8.59, 7.232, 14.995], [10.104, 4.396, 23.528], [3.295, 10.092, 17.974], [3.102, 4.397, 23.528], [3.21, 6.094, 19.932], [3.123, 7.845, 15.298], [5.042, 0.993, 17.958], [1.965, 3.246, 17.5], [2.506, 5.045, 14.466], [3.913, 6.488, 17.576], [1.64, 2.533, 14.7], [8.166, 8.883, 17.776], [10.018, 4.739, 18.085], [5.72, 3.956, 14.315], [4.51, 2.046, 15.49], [6.536, 6.781, 17.847], [8.312, 3.591, 17.768], [9.783, 8.433, 14.523], [2.25, 6.777, 14.296], [7.722, 4.986, 14.231], [1.632, 1.961, 16.31], [4.542, 7.474, 16.205], [7.094, 6.675, 14.247]]}, "structure_after_r2SCAN": {"cell_angstrom": [10.5, 10.5, 29.0], "elements": "O Si O O O O Si O O O Si O O Si O O Si Si Si O O Si O O O Si Si O Si O O O Si O O Si Si O O Si O Si O Si O O O O Si Si O O Si O O Si O O Si O O O O O O O Si O O O Si O O O Hf O O O O O Hf O O Hf O O Hf O O O Hf O O O Hf O O O Hf O Hf O O O O O O O O O O O Hf O O Hf Hf Hf O O Hf O O Hf Hf Hf Hf Hf Hf Hf O O O Hf Hf Hf O O O O O O Hf O O O O O O O O O Al Hg Hg O O Al Al O Al Al Al", "tags": "0100100010110011011101001011001101001001100010000001001000010111011011111122122211121122122121122121112221121222221121222221212221111111211112121111111111111111111", "positions_angstrom": [[7.891, 5.193, 6.611], [9.449, 1.768, 10.507], [6.822, 0.282, 8.34], [1.609, 0.13, 8.291], [1.84, 1.528, 10.57], [0.536, 1.276, 6.17], [8.693, 3.921, 7.275], [8.406, 7.182, 8.312], [3.132, 9.396, 11.733], [0.491, 7.145, 8.204], [10.225, 4.602, 9.796], [7.886, 1.86, 10.139], [2.058, 3.404, 5.661], [9.74, 7.282, 9.251], [9.803, 6.08, 10.358], [6.901, 8.833, 10.306], [4.563, 2.6, 8.549], [2.203, 8.154, 11.41], [1.634, 3.685, 13.567], [5.015, 5.462, 12.97], [5.439, 8.671, 8.044], [9.856, 9.365, 11.537], [3.94, 5.146, 5.522], [1.858, 6.798, 5.931], [1.324, 4.99, 9.341], [4.308, 0.776, 6.221], [4.177, 6.147, 11.787], [0.816, 8.74, 11.91], [6.03, 9.64, 9.194], [7.02, 7.79, 6.138], [5.648, 9.641, 12.454], [3.996, 1.258, 12.116], [7.302, 1.797, 8.607], [9.654, 8.702, 10.041], [4.41, 7.724, 5.776], [0.564, 7.515, 6.608], [6.22, 8.279, 11.688], [9.622, 7.086, 5.98], [4.414, 2.258, 5.472], [3.082, 2.312, 11.262], [9.757, 0.524, 11.506], [1.221, 1.483, 9.093], [6.127, 2.892, 8.647], [3.434, 6.524, 6.258], [2.659, 6.829, 12.361], [3.928, 3.719, 7.595], [5.436, 10.142, 5.863], [4.317, 1.161, 7.812], [8.194, 6.815, 6.732], [3.628, 3.622, 6.006], [8.135, 2.38, 7.323], [0.23, 6.843, 14.114], [0.884, 2.815, 6.59], [3.536, 6.479, 7.868], [10.121, 1.332, 9.114], [1.424, 10.497, 6.669], [8.848, 4.271, 8.836], [2.868, 0.084, 5.933], [5.616, 8.594, 6.427], [10.122, 3.269, 10.75], [0.703, 9.109, 6.35], [4.88, 7.485, 11.186], [2.622, 3.462, 12.266], [4.865, 10.382, 10.048], [10.112, 3.799, 6.502], [3.975, 2.769, 10.022], [2.653, 6.057, 9.275], [1.507, 2.741, 8.106], [3.684, 5.426, 10.401], [8.971, 8.905, 12.762], [4.432, 10.288, 11.598], [2.26, 7.524, 9.935], [2.998, 8.295, 19.161], [6.157, 8.265, 19.197], [9.829, 0.147, 21.508], [8.082, 9.53, 21.221], [9.848, 0.429, 19.394], [6.33, 9.208, 23.032], [8.081, 6.807, 21.029], [8.077, 1.557, 21.021], [6.551, 4.244, 17.797], [0.508, 0.68, 17.145], [6.95, 7.274, 12.62], [4.579, 8.061, 22.61], [6.188, 5.71, 19.308], [8.431, 5.355, 18.197], [1.078, 8.063, 22.613], [1.078, 4.284, 21.223], [2.712, 0.449, 19.157], [4.578, 9.532, 21.218], [8.078, 2.808, 22.607], [2.762, 2.993, 19.32], [8.079, 4.282, 21.221], [0.182, 4.164, 13.077], [7.898, 7.138, 18.855], [2.83, 1.516, 22.977], [2.834, 6.767, 22.986], [9.931, 4.28, 15.916], [6.329, 5.396, 21.512], [8.028, 0.355, 17.412], [9.729, 9.476, 17.331], [1.209, 8.614, 17.437], [4.577, 4.283, 21.222], [6.326, 6.768, 22.98], [6.328, 1.516, 22.975], [9.824, 7.81, 19.001], [9.918, 3.033, 18.881], [4.575, 6.808, 21.026], [0.747, 5.338, 18.092], [4.577, 1.557, 21.021], [9.825, 1.515, 22.98], [1.078, 9.532, 21.22], [2.828, 0.147, 21.506], [1.076, 6.81, 21.031], [9.751, 9.221, 15.462], [8.162, 1.739, 18.833], [8.08, 8.06, 22.612], [9.466, 5.108, 14.3], [2.828, 9.209, 23.033], [1.075, 1.56, 21.023], [4.577, 2.808, 22.607], [9.83, 9.207, 23.036], [9.826, 6.765, 22.989], [1.252, 7.164, 18.851], [9.828, 5.398, 21.515], [1.012, 1.758, 18.869], [1.077, 2.81, 22.609], [6.331, 0.145, 21.505], [2.828, 5.398, 21.514], [6.357, 9.725, 17.804], [4.618, 8.517, 17.049], [4.6, 3.561, 17.537], [6.417, 0.427, 19.427], [2.677, 4.39, 17.819], [4.505, 7.032, 18.85], [4.56, 1.962, 18.958], [6.328, 3.956, 23.035], [6.39, 2.927, 19.301], [2.742, 0.337, 15.798], [5.644, 6.05, 15.489], [8.25, 6.77, 14.691], [9.828, 3.955, 23.037], [2.935, 9.73, 17.5], [2.827, 3.956, 23.037], [2.921, 5.681, 19.472], [3.059, 7.663, 14.854], [4.742, 0.539, 17.546], [1.666, 2.812, 17.074], [2.257, 4.894, 14.468], [3.378, 6.213, 17.193], [1.556, 2.268, 14.328], [7.914, 8.4, 17.356], [9.75, 4.321, 17.625], [6.12, 3.078, 14.076], [4.28, 1.506, 14.852], [6.027, 6.234, 17.165], [7.944, 3.038, 17.246], [9.384, 8.072, 14.235], [1.97, 6.589, 14.079], [7.547, 4.523, 13.752], [1.421, 1.52, 15.87], [4.2, 7.121, 15.93], [6.723, 6.127, 13.913]]}, "run_times": ["melt and quench of 2 cells with the learned potential PET-MAD, 64 runs (163 atoms): 2,232 to 5,127 s each on 4 vCPUs (AMD EPYC, Intel Xeon).", "r²SCAN relaxation, 123 runs (163 atoms): 96 to 1,731 s each on 16 vCPUs (AMD EPYC, Intel Xeon).", "HSE06 single point, 3 runs (163 atoms): 412 to 767 s each on 16 vCPUs (AMD EPYC, Intel Xeon)."]}